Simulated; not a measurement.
{"formula": "La4O4Se3", "space_group": "Amm2", "property": "dielectric response", "method": {"name": "r²SCAN perturbation theory, at 0 K", "program": "dft", "known_error": "In our tests against measurements, in r²SCAN, electronic permittivities of main-group and closed-shell compounds were typically 4% too high (65 crystals), and static ones from 20 to 40 were 16% off (20, mostly measured at room temperature)."}, "notes": ["The indices and the reflectance, at normal incidence, hold well below the gap and above the vibrations, and the polarisability is by Clausius and Mossotti's relation. A single permittivity is a mean over directions, and the single index and the reflectance follow from the mean electronic permittivity. The principal indices are listed lowest first, and the birefringence is their spread.", "Tensors have x along a and y in the plane of a and b, and a Born tensor is that of the atom at its site's listed position, with a row for each direction of the field. An element's sites are numbered in the structure's order.", "The listed frequencies are harmonic, at Γ and transverse, with each degenerate set given once. Stability away from Γ wasn't calculated.", "The static permittivity is for a cell that keeps its shape, so it leaves out any part from a piezoelectric strain.", "The remaining notes are on the crystal's structure and ground state.", "The gap in r²SCAN is typically 20 to 30% too narrow, by our tests."], "caution": "Some of these results are doubtful; see the notes after them.", "values": {"static_permittivity": 23.7, "electronic_permittivity": 7.12, "ionic_permittivity": 16.6, "refractive_index": 2.67, "principal_refractive_indices": [2.234, 2.313, 3.321], "birefringence": 1.087, "reflectance_below_the_gap": 0.207, "electronic_polarisability_Å3_per_formula_unit": 37.3, "static_permittivity_tensor": [[39.4, 0, 0], [0, 18.4, 0], [0, 0, 13.3]], "electronic_permittivity_tensor": [[11.0, 0, 0], [0, 5.35, 0], [0, 0, 4.99]], "born_charges_e": [{"site": "La1", "mean": 4.42, "tensor": [[4.42, 0, 0], [0, 4.64, 0], [0, 0, 4.2]]}, {"site": "La2", "mean": 3.95, "tensor": [[3.43, 0, 0], [0, 4.42, 0], [0, 0, 4.0]]}, {"site": "La3", "mean": 4.26, "tensor": [[4.33, 0, -0.11], [0, 4.53, 0], [-0.29, 0, 3.93]]}, {"site": "O1", "mean": -2.95, "tensor": [[-2.76, 0, 0], [0, -3.29, 0], [0, 0, -2.8]]}, {"site": "O2", "mean": -2.93, "tensor": [[-3.24, 0, 0], [0, -2.92, 0], [0, 0, -2.64]]}, {"site": "O3", "mean": -2.95, "tensor": [[-3.15, 0, 0.37], [0, -2.97, 0], [0.26, 0, -2.71]]}, {"site": "Se1", "mean": -3.42, "tensor": [[-5.73, 0, 0], [0, -2.46, 0], [0, 0, -2.06]]}, {"site": "Se2", "mean": -0.85, "tensor": [[0.76, 0, 0.89], [0, -1.76, 0], [-0.05, 0, -1.56]]}], "infrared_active_frequencies_cm-1": [42, 76, 91, 92, 100, 108, 120, 122, 126, 126, 126, 144, 182, 184, 194, 206, 277, 284, 295, 310, 312, 342, 400, 409, 409, 441, 471], "permittivity_that_each_adds": [4.63, 0.07, 0.0, 0.24, 1.57, 1.96, 0.38, 0.98, 0.01, 0.89, 0.02, 0.17, 0.0, 0.04, 0.0, 0.02, 1.9, 2.18, 0.0, 0.03, 0.49, 0.11, 0.01, 0.03, 0.83, 0.01, 0.0], "other_optical_frequencies_cm-1": [97, 138, 336], "highest_polar_longitudinal_frequency_cm-1": 508}, "structure": {"cell": {"a": 8.57, "b": 4.107, "c": 13.242}, "sites": [["La", "2a", 0, 0, 0], ["La", "2b", 0.5, 0, 0.0174], ["La", "4c", 0.2368, 0, 0.6844], ["O", "2a", 0, 0, 0.5864], ["O", "2b", 0.5, 0, 0.6148], ["O", "4c", 0.2439, 0, 0.0892], ["Se", "2a", 0, 0, 0.3105], ["Se", "4c", 0.3549, 0, 0.3568]], "relaxed_in": "r²SCAN", "starting_structure": "a measured one from the Crystallography Open Database"}, "ground_state": {"method": "r²SCAN", "program": "dft", "energy_above_hull_meV_per_atom": 0, "magnetic_order": "none"}, "notes_on_the_results": {"notes": ["The k-mesh may be coarse for the vibrations. It wasn't refined further, since a small error in their forces would change the static permittivity by under 4%.", "Of the 16.6 that the ions add to the mean permittivity, 4.63 comes from the vibration at 42 cm⁻¹ (kinetic energy 70% Se and 26% La), 2.18 from that at 284 cm⁻¹ (92% O) and 1.96 from that at 108 cm⁻¹ (77% Se and 23% La). The polar vibrations' mean frequency, weighted by what each adds and taken over inverse squares, is 72 cm⁻¹.", "The lowest optical vibration's kinetic energy is 70% Se and 26% La, and the highest one's 96% O."]}, "run_times": {"this_property": ["r²SCAN DFPT Γ-point phonons, permittivity and Born charges with their ground state (11 atoms, 80 k-points, 605-point k-mesh for the density and further k-points of its own for the field's response): 2.4 min on 16 vCPUs (AMD EPYC)."]}}